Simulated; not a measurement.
{"formula": "ZnTi2O2(PO4)2", "space_group": "Fdd2", "property": "band gap", "method": {"name": "HSE06, without phonons or spin–orbit coupling, but for the values that name the coupling", "program": "dft"}, "notes": ["Coordinates of k are in the reciprocal axes of the conventional cell."], "structure": {"cell": {"a": 11.137, "b": 17.217, "c": 7.413}, "sites": [["Zn", "8a", 0, 0, 0], ["Ti", "16b", 0.1215, 0.1589, 0.6018], ["P", "16b", 0.0135, 0.1861, 0.0148], ["O", "16b", 0.0108, 0.1036, 0.486], ["O", "16b", 0.0166, 0.3895, 0.6187], ["O", "16b", 0.0293, 0.1642, 0.8162], ["O", "16b", 0.1007, 0.2599, 0.5187], ["O", "16b", 0.1167, 0.2321, 0.089]], "relaxed_in": "r²SCAN", "starting_structure": "a calculated one from the Alexandria database"}, "values": {"band_gap_eV": 4.71, "gap_type": "direct", "valence_top_at": "zone-boundary point k = (0.5, 0.5, 0.5)", "conduction_bottom_at": "zone-boundary point k = (0.5, 0.5, 0.5)", "least_direct_gap_eV": 4.71, "band_gap_with_spin_orbit_eV": 4.71}, "ground_state": {"method": "r²SCAN", "program": "dft", "energy_above_hull_meV_per_atom": 82, "band_gap_eV": 3.47, "magnetic_order": "none"}, "notes_on_the_results": {"notes": ["Spin–orbit coupling doesn't change the gap in r²SCAN on this structure, and so is taken not to change HSE06's."], "on_the_method": {"known_error": "In our tests on 35 oxides of early transition metals to which it gave over 4 eV, HSE06's gap was always wider than the measured one, mostly an edge of absorption, by 1.0 eV on average."}}, "run_times": {"this_property": ["HSE06 single point with band energies (30 atoms, 3×3×3 k-mesh, bands at 4 k-points): 43 s on 16 vCPUs (AMD EPYC).", "r²SCAN+SOC single point with band energies (30 atoms, 32 k-points, with a search for the band edges over many further k-points): 1.7 min on 16 vCPUs (Intel Xeon).", "Together these used 39 vCPU-minutes.", "Of these, the runs added for a study of the band edges with spin–orbit coupling (methods run: r²SCAN+SOC) used 27 vCPU-minutes.", "A calculation may also rest on runs that weren't added for it."]}}